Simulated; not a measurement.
{"formula": "CeMnGe", "space_group": "P4/nmm", "property": "magnetic ordering temperature, exchange couplings and magnons", "method": {"name": "r²SCAN linear response, with a classical Monte Carlo", "program": "The DFT code and UppASD 6.0.2"}, "notes": ["These values belong to the calculated collinear order, which may well not be the real one, and another order would have others.", "The spins are turned slightly, with all the electrons free to relax, and the energy is mapped on E = −Σ J e·e over pairs of unit vectors, so a positive J favours parallel spins.", "The response is on a k-mesh of 360 points, with 132 empty bands and a smearing of 0.1 eV.", "The Curie–Weiss temperature is much rougher than an ordering temperature, and can have the wrong sign where couplings compete.", "The remaining notes are on the crystal's structure and ground state.", "r²SCAN leaves the 4f electron of trivalent Ce at the Fermi level, which can make an insulator a metal. A partly filled 4f shell has several states in r²SCAN, and a calculation can end in one that is up to 0.1 eV per atom above the lowest.", "r²SCAN can give a metal moments that are too large, or that the real one lacks, and can choose the wrong order.", "r²SCAN's large moments on Mn made several metals' volumes over 5% too large in our tests."], "caution": "Some of these results are doubtful; see the notes after them.", "structure": {"origin_choice": 2, "cell": {"a": 4.205, "c": 7.432}, "sites": [["Ce", "2c", 0.25, 0.25, 0.3401], ["Mn", "2a", 0.75, 0.25, 0], ["Ge", "2c", 0.25, 0.25, 0.7895]], "relaxed_in": "r²SCAN", "starting_structure": "a calculated one from the Materials Project"}, "values": {"neel_temperature_K": null}, "measured": ["The measured magnetic order of its Ce atoms is antiferromagnetic, with antiferromagnetic Mn layers and ferromagnetic Ce layers, at 2 K, by neutron diffraction, on a powder (Welter et al., Journal of Alloys and Compounds, 1995).", "The measured Néel temperature of its Mn atoms is about 410 K, by neutron diffraction, on a powder (Welter et al., Journal of Alloys and Compounds, 1995).", "A real order can be non-collinear, or repeat over a longer distance than any of the few arrangements that are calculated."], "ground_state": {"method": "r²SCAN", "program": "dft", "energy_above_hull_meV_per_atom": 0, "magnetic_order": "antiferromagnetic"}, "notes_on_the_results": {"notes": ["Because of the f moments of Ce, none of the figures below is given as a value.", "In this calculation it is a metal. Its spins are Ce 1.65 and Mn 3.98 μB, with what they induce around them. Spin–orbit coupling is left out, and the functional describes the f moments of Ce badly, so what follows may be far from the truth.", "The chief couplings in meV, each with the first atom's number of such neighbours and how their spins lie: Mn–Mn −57.0 (4 at 2.97 Å, opposed), −10.0 (2 at 4.21 Å, parallel), −5.8 (2 at 4.21 Å, parallel); Ce–Mn −15.8 (2 at 3.29 Å, opposed), +3.2 (2 at 3.29 Å, parallel), +4.7 (2 at 5.34 Å, parallel), +2.4 (6 at 5.34 Å, 33% opposed), −0.5 (4 at 5.34 Å, opposed); Ce–Ce +9.7 (4 at 3.81 Å, parallel), +5.6 (4 at 4.21 Å, parallel).", "All of one atom's couplings add up to: Ce +120, Mn +259 meV. In such a sum each counts as positive where it favours this order. The model fades them out between 7 and 14 Å, and each sum is of the faded ones, though the chief couplings are given whole. Pairs that the crystal's symmetry relates have different couplings in this order, which no Heisenberg model on a rigid lattice would give. One cause may be that the order strains the cell, so that the pairs' lengths differ from those listed by up to 0.03 Å. The couplings are therefore averaged for all but the magnons, and then add up to: Ce +73.6, Mn +212 meV. In the model, parallel spins lie 130 meV per spin above this order, with the structure held.", "Cooled in UppASD, the model ends in a spiral or canted state, 2.5 meV per spin below this order. That gain is 3.4% of the cooled state's energy. In that state the Ce–Mn pairs at 3.29 Å that are parallel in this order have a mean cosine of −0.04, and the Ce–Mn pairs at 3.29 Å that are opposed in this order have a mean cosine of −0.04.", "In a classical Monte Carlo (UppASD) the cooled state orders at 471 K, against 847 K in mean field. That state isn't the collinear order that was calculated. Couplings from small turns may not hold so far from the calculated order, so they suggest only that turning some spins would lower it. The Curie–Weiss temperature is −894 K.", "The remaining notes are on the crystal's structure and ground state.", "In its magnetic order, a distortion strains the crystal by up to 0.7% and shifts atoms by up to 0.03 Å, which is averaged out in the structure that is given."]}, "run_times": {"this_property": ["r²SCAN single point (12 atoms, 80 k-points, spin-polarised, light settings): 53 s on 4 vCPUs (AMD EPYC).", "r²SCAN single point with exchange couplings (12 atoms, 360 k-points, spin-polarised): 69 min on 16 vCPUs (AMD EPYC).", "UppASD, classical Heisenberg Monte Carlo temperature scan with the model's ground state and spin waves (8 spins and 1,344 couplings per cell, supercells of some thousands of spins): 3.2 min on 16 vCPUs (AMD EPYC).", "Together these used 19 vCPU-hours."]}}